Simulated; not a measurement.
{"material": "amorphous SiO₂/largely crystalline HfO₂ with an oxide layer of 50% Ba and 50% Ca", "family": "dipole layers between amorphous silica and largely crystalline hafnia", "design": {"dopant": "Ca", "codopant": "Ba", "share": 50}, "added_cations_1e14_per_cm2": {"Ba": 3.63, "Ca": 3.63}, "method": "Learned potentials made this structure. NEP89 quenched the two films, and PET-MAD relaxed them, and then, with every mass set to 25 u, melted the middle of the stack at 5000 K, held it at 3200 K for 4.5 ps, cooled it to 1400 K in 9 ps and then to 100 K, and relaxed it. r²SCAN at 500 eV (PAW, Γ point, dipole correction) then relaxed it for up to 12 steps, towards 0.12 eV/Å. Atoms tagged 0 stayed where the potentials put them, and those tagged 2 moved as one body. The undoped stacks' and crystalline oxides' values were calculated beforehand in the DFT code, with the same PAW files. A threshold shift is the vacuum step of a blank, which is the same stack with a layer of HfO₂, less this stack's.", "check_against_measurements": "This method missed its check: for six elements, differences between mean shifts were 0.32 V off, where 0.25 was allowed and predicting no change gives 0.44. That supports a large change's direction, and not its size. The other quantities are unchecked. No measured shift was compared for Ba. No measured shift was compared for Ca.", "limits": "There is no silicon channel, gate metal or fixed charge, and the layer was put at the interface by hand. The potentials have no explicit long-range electrostatics. PET-MAD's energies favour large dipoles more than r²SCAN's do, so it probably exaggerates differences between layers. The slab's free faces can set its gap. The melt's height is fixed by an assumed volume for each oxide, which the added thickness mostly repeats.", "note": "This is one small glass. Its step scatters from glass to glass by 0.6 to 1.2 V, depending on the layer, so only the mean of many is a prediction. A state's shares are as the DFT code divides it among the atoms, and another division would give other shares.", "zero_of_the_shifts": "The blank only adds HfO₂ to HfO₂, which should shift nothing, yet its vacuum step lies 0.26 ± 0.05 V from that of the stack with no layer, for an unknown cause. So the zero of these shifts is unsure by about that much, and those from the blank were mostly more negative than the measured ones.", "threshold_shift_of_all_cells_V": {"mean": -1.093, "standard_error": 0.077, "cells": 128, "mean_from_the_stack_with_no_layer": -0.828}, "r2SCAN": {"vacuum_step_hafnia_less_silica_eV": -0.653, "slab_gap_eV": 4.192, "highest_filled_state_shares": {"O": 0.9, "Si": 0.0, "Hf": 0.01, "Ba": 0.06, "Ca": 0.04}, "lowest_empty_state_shares": {"O": 0.66, "Si": 0.13, "Hf": 0.05, "Ba": 0.08, "Ca": 0.08}, "threshold_shift_V": -0.94, "largest_force_left_eV_per_angstrom": 0.728, "dopants": {"Ba": {"effective_coordination_number": 5.48, "oxygen_bond_angstrom": 2.656, "share_of_its_oxygens_on_Si": 0.35, "share_of_its_oxygens_on_Hf": 0.65}, "Ca": {"effective_coordination_number": 4.64, "oxygen_bond_angstrom": 2.328, "share_of_its_oxygens_on_Si": 0.69, "share_of_its_oxygens_on_Hf": 0.38}}, "Si_O_Si_bridges": 42, "oxygens_on_one_Si": 12, "O_O_bonds": 0}, "structure_from_the_learned_potentials": {"cell_angstrom": [10.5, 10.5, 29.0], "elements": "O O O Si O O Si O O Si Si Si O O Si Si O Si O Si O Si Si Si O O Si O Si O O O Si Si O O Si O O Si O O Si O O O O O O O O O O Si O Si Si O O Si O O O O O O O O Si O O O O O O O Hf Hf Hf Hf Hf Hf O Hf O Hf O O O O Hf O Hf O O O Hf O O Hf O O O O O O Hf Hf O O O O Hf Hf O O O O O O O O O O Hf O O O O O Hf Hf Hf Hf O Hf O Hf O O O O O Hf Ba O Ba Ca O O O O O Ba Ba Ca Ca O O Ca", "tags": "1001000010000011101111011111001000101000010000101111001100011000011101012112222121111112122211222211221111112121212121112122212122112222121212211111111111111111", "positions_angstrom": [[8.382, 7.238, 14.526], [1.394, 6.51, 7.361], [8.62, 4.161, 5.104], [0.973, 6.442, 11.062], [8.257, 10.079, 8.644], [5.277, 7.773, 5.576], [3.845, 8.242, 6.144], [9.301, 0.424, 6.542], [4.945, 8.716, 9.65], [4.896, 7.31, 8.854], [1.675, 0.043, 8.73], [8.517, 4.153, 8.232], [9.757, 8.275, 7.275], [2.667, 0.768, 7.693], [8.165, 10.0, 10.288], [7.274, 2.433, 10.887], [6.27, 2.861, 12.057], [6.628, 7.547, 6.43], [4.582, 6.109, 9.846], [3.43, 0.893, 10.992], [5.059, 5.246, 12.257], [8.713, 8.808, 15.093], [4.367, 3.67, 6.147], [5.351, 9.038, 11.147], [7.577, 0.876, 10.853], [0.243, 4.941, 11.199], [9.068, 4.704, 11.126], [0.595, 7.469, 12.233], [2.022, 5.938, 5.979], [6.277, 7.185, 7.997], [9.444, 9.454, 13.799], [3.202, 4.806, 6.012], [3.911, 0.792, 6.682], [8.727, 9.536, 7.193], [6.512, 2.754, 9.464], [3.847, 7.892, 7.748], [0.738, 9.549, 16.338], [3.892, 2.138, 5.724], [4.679, 3.568, 7.736], [0.535, 7.675, 8.082], [0.061, 2.708, 6.273], [8.724, 3.11, 11.231], [7.195, 4.681, 5.774], [7.486, 8.92, 6.362], [1.434, 8.998, 8.326], [0.747, 5.16, 5.262], [7.004, 8.985, 11.085], [3.81, 9.864, 5.901], [0.467, 7.022, 9.618], [7.325, 9.395, 15.596], [9.543, 9.523, 10.893], [2.452, 1.401, 12.144], [7.202, 4.192, 7.312], [10.064, 4.243, 5.924], [8.424, 5.603, 12.248], [4.209, 6.296, 11.429], [5.148, 2.332, 8.665], [7.341, 6.294, 5.713], [0.371, 0.977, 8.528], [5.535, 3.885, 13.068], [2.336, 10.429, 10.192], [2.702, 7.331, 5.389], [9.688, 4.899, 7.375], [8.979, 2.593, 8.349], [5.714, 4.137, 5.296], [2.581, 6.013, 11.441], [4.167, 3.28, 13.586], [8.482, 4.995, 9.612], [9.943, 1.676, 7.397], [4.694, 7.774, 12.004], [5.21, 1.019, 7.678], [4.65, 10.427, 11.571], [9.933, 0.944, 23.896], [1.247, 9.588, 18.001], [1.16, 4.332, 18.074], [1.184, 3.337, 21.88], [2.936, 4.754, 22.361], [1.184, 2.092, 23.468], [8.189, 7.336, 23.471], [7.79, 5.518, 15.269], [6.436, 4.756, 22.361], [8.196, 3.046, 19.696], [8.839, 2.106, 17.841], [9.835, 5.516, 18.31], [6.548, 6.141, 16.556], [3.008, 0.635, 18.588], [6.483, 2.055, 19.557], [8.195, 8.586, 21.888], [6.414, 7.315, 19.999], [1.185, 5.865, 22.081], [9.936, 10.001, 22.374], [1.187, 8.586, 21.888], [1.239, 3.123, 19.768], [8.546, 7.0, 18.708], [9.94, 8.633, 23.85], [2.935, 8.635, 23.844], [8.185, 2.09, 23.466], [2.933, 3.387, 23.836], [0.879, 6.857, 18.654], [6.413, 5.836, 18.639], [9.934, 3.386, 23.841], [4.684, 0.616, 22.077], [10.024, 9.511, 20.191], [9.498, 5.073, 16.232], [7.992, 4.495, 18.308], [2.978, 7.316, 20.007], [4.725, 8.506, 19.725], [2.914, 5.877, 18.523], [4.687, 5.869, 22.073], [1.315, 1.722, 18.193], [6.433, 3.386, 23.832], [2.832, 4.52, 20.182], [2.933, 10.003, 22.37], [8.032, 8.64, 19.783], [2.94, 6.192, 23.889], [6.401, 4.514, 20.278], [8.187, 0.613, 22.082], [9.968, 4.52, 20.126], [0.009, 0.499, 16.324], [3.02, 1.97, 20.104], [2.935, 0.946, 23.892], [4.688, 4.588, 18.335], [1.183, 0.614, 22.083], [4.682, 3.342, 21.878], [6.434, 10.004, 22.369], [9.984, 1.896, 20.074], [6.437, 6.192, 23.888], [6.366, 9.77, 20.252], [8.191, 3.337, 21.88], [8.188, 5.866, 22.077], [9.968, 0.589, 18.482], [4.765, 3.098, 19.71], [4.683, 2.092, 23.462], [4.688, 7.339, 23.467], [9.936, 6.191, 23.893], [9.936, 4.752, 22.366], [1.954, 9.127, 15.405], [1.187, 7.338, 23.472], [4.689, 7.071, 18.26], [6.438, 8.634, 23.841], [2.875, 9.814, 20.202], [4.686, 8.591, 21.885], [6.432, 0.946, 23.89], [1.306, 8.442, 19.79], [6.603, 0.78, 17.192], [8.354, 9.918, 18.313], [3.698, 3.697, 15.981], [0.157, 2.872, 16.287], [4.421, 9.713, 18.062], [6.536, 4.272, 14.3], [2.888, 6.117, 16.532], [4.298, 1.962, 17.886], [1.39, 3.812, 14.705], [4.561, 8.084, 15.954], [0.95, 6.43, 14.888], [8.729, 7.803, 12.29], [0.666, 9.902, 12.41], [4.089, 1.959, 9.915], [9.972, 8.474, 16.182], [2.11, 3.492, 12.69]]}, "structure_after_r2SCAN": {"cell_angstrom": [10.5, 10.5, 29.0], "elements": "O O O Si O O Si O O Si Si Si O O Si Si O Si O Si O Si Si Si O O Si O Si O O O Si Si O O Si O O Si O O Si O O O O O O O O O O Si O Si Si O O Si O O O O O O O O Si O O O O O O O Hf Hf Hf Hf Hf Hf O Hf O Hf O O O O Hf O Hf O O O Hf O O Hf O O O O O O Hf Hf O O O O Hf Hf O O O O O O O O O O Hf O O O O O Hf Hf Hf Hf O Hf O Hf O O O O O Hf Ba O Ba Ca O O O O O Ba Ba Ca Ca O O Ca", "tags": "1001000010000011101111011111001000101000010000101111001100011000011101012112222121111112122211222211221111112121212121112122212122112222121212211111111111111111", "positions_angstrom": [[7.903, 7.572, 14.52], [1.394, 6.51, 7.361], [8.62, 4.161, 5.104], [0.842, 6.577, 11.043], [8.257, 10.079, 8.644], [5.277, 7.773, 5.576], [3.845, 8.242, 6.144], [9.301, 0.424, 6.542], [4.867, 8.706, 9.67], [4.896, 7.31, 8.854], [1.675, 0.043, 8.73], [8.517, 4.153, 8.232], [9.757, 8.275, 7.275], [2.667, 0.768, 7.693], [8.125, 10.085, 10.284], [7.242, 2.516, 10.897], [6.245, 3.019, 12.058], [6.628, 7.547, 6.43], [4.643, 6.115, 9.887], [3.397, 0.941, 10.99], [4.55, 5.117, 12.369], [8.18, 9.212, 14.922], [4.367, 3.67, 6.147], [5.304, 9.059, 11.151], [7.498, 0.949, 10.842], [0.168, 5.062, 11.211], [9.007, 4.794, 11.119], [0.433, 7.639, 12.165], [2.022, 5.938, 5.979], [6.277, 7.185, 7.997], [8.965, 9.719, 13.602], [3.202, 4.806, 6.012], [3.911, 0.792, 6.682], [8.727, 9.536, 7.193], [6.497, 2.815, 9.457], [3.847, 7.892, 7.748], [0.124, 10.307, 15.987], [3.892, 2.138, 5.724], [4.679, 3.568, 7.736], [0.535, 7.675, 8.082], [0.061, 2.708, 6.273], [8.687, 3.19, 11.25], [7.195, 4.681, 5.774], [7.486, 8.92, 6.362], [1.434, 8.998, 8.326], [0.747, 5.16, 5.262], [6.943, 9.057, 11.034], [3.81, 9.864, 5.901], [0.325, 7.059, 9.58], [6.799, 9.881, 15.355], [9.502, 9.641, 10.895], [2.435, 1.557, 12.092], [7.202, 4.192, 7.312], [10.064, 4.243, 5.924], [8.29, 5.75, 12.142], [4.097, 6.342, 11.419], [5.148, 2.332, 8.665], [7.341, 6.294, 5.713], [0.371, 0.977, 8.528], [5.445, 3.874, 13.159], [2.336, 10.468, 10.186], [2.702, 7.331, 5.389], [9.688, 4.899, 7.375], [8.979, 2.593, 8.349], [5.714, 4.137, 5.296], [2.466, 6.26, 11.304], [4.266, 3.054, 13.846], [8.444, 5.017, 9.582], [9.943, 1.676, 7.397], [4.716, 7.757, 12.031], [5.21, 1.019, 7.678], [4.583, 10.43, 11.606], [9.416, 1.865, 23.524], [0.836, 10.416, 17.557], [0.737, 5.218, 17.808], [0.667, 4.258, 21.508], [2.419, 5.675, 21.99], [0.667, 3.013, 23.096], [7.672, 8.257, 23.099], [7.334, 5.921, 15.476], [5.919, 5.676, 21.989], [7.661, 3.975, 19.248], [8.295, 2.989, 17.452], [9.393, 6.418, 17.979], [5.752, 6.814, 16.214], [2.515, 1.531, 18.183], [5.974, 2.949, 19.141], [7.678, 9.507, 21.517], [5.898, 8.239, 19.72], [0.668, 6.786, 21.709], [9.419, 10.922, 22.002], [0.67, 9.507, 21.516], [0.736, 3.973, 19.43], [7.951, 7.83, 18.341], [9.422, 9.554, 23.479], [2.418, 9.556, 23.472], [7.668, 3.01, 23.094], [2.416, 4.308, 23.465], [0.342, 7.754, 18.372], [5.896, 6.779, 18.334], [9.417, 4.306, 23.47], [4.167, 1.537, 21.706], [9.511, 10.424, 19.787], [9.311, 5.728, 16.019], [7.403, 5.389, 17.649], [2.468, 8.25, 19.667], [4.222, 9.45, 19.366], [2.408, 6.778, 18.247], [4.17, 6.79, 21.701], [0.772, 2.552, 17.853], [5.916, 4.307, 23.46], [2.3, 5.413, 19.877], [2.416, 10.924, 21.998], [7.506, 9.535, 19.418], [2.423, 7.113, 23.518], [6.008, 5.398, 19.881], [7.67, 1.534, 21.71], [9.356, 5.417, 19.728], [-0.592, 1.268, 15.98], [2.507, 2.856, 19.737], [2.418, 1.867, 23.521], [4.154, 5.525, 18.126], [0.666, 1.535, 21.711], [4.165, 4.263, 21.506], [5.918, 10.924, 21.998], [9.429, 2.81, 19.686], [5.92, 7.113, 23.517], [5.862, 10.692, 19.88], [7.674, 4.258, 21.508], [7.67, 6.786, 21.706], [9.394, 1.467, 18.103], [4.255, 3.968, 19.378], [4.166, 3.013, 23.09], [4.171, 8.26, 23.096], [9.419, 7.112, 23.522], [9.42, 5.673, 21.994], [1.173, 9.942, 14.831], [0.67, 8.258, 23.1], [4.222, 8.007, 17.954], [5.921, 9.555, 23.47], [2.368, 10.746, 19.813], [4.169, 9.512, 21.514], [5.916, 1.867, 23.518], [0.81, 9.377, 19.424], [6.081, 1.661, 16.676], [7.778, 10.807, 17.935], [3.646, 4.772, 15.732], [-0.056, 3.671, 15.977], [3.93, 10.641, 17.664], [6.422, 4.563, 14.3], [2.454, 7.03, 16.27], [3.781, 2.913, 17.529], [1.382, 4.445, 14.486], [4.237, 8.916, 15.591], [0.579, 7.019, 14.688], [8.582, 7.926, 12.25], [0.453, 10.183, 12.581], [4.104, 1.976, 9.913], [9.439, 9.132, 16.059], [2.286, 3.679, 12.676]]}, "run_times": ["melt and quench of 2 cells with the learned potential PET-MAD, 64 runs (160 atoms): 1,966 to 6,242 s each on 4 vCPUs (AMD EPYC, Intel Xeon).", "r²SCAN relaxation, 128 runs (160 atoms): 118 to 1,112 s each on 16 vCPUs (AMD EPYC, Intel Xeon).", "HSE06 single point, 4 runs (160 atoms): 519 to 1,405 s each on 16 vCPUs (AMD EPYC, Intel Xeon)."]}